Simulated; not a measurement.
{"formula": "Sr5Sn2P6", "space_group": "Pbam", "property": "surface energy and band edges", "of": {"face": "(1 0 0)", "termination": "half a plane of Sr, with P at 0.96 Å beneath it as cut"}, "method": {"name": "r²SCAN+rVV10 on a slab, with HSE06 for the band edges that are marked so", "program": "dft", "known_error": "In our tests on ten faces, ionisation energies were on average 0.4 eV off in HSE06 and 0.8 in r²SCAN, and up to 1.1 and 1.7 too low (MgO), and seven faces' affinities 0.3 and 0.4 eV off on average, and up to 0.9 and 1.2; the surface energy is untested."}, "notes": ["The cut leaves half of one plane on each side, and a face that ends in a whole plane can have very different values.", "The cut breaks 15.7 Sr–P (3.11 to 3.28 Å) bonds per nm², for the two new faces together.", "The slab is bare and stoichiometric. A learned potential (PET-OMat) chose its cut and starting positions, from which r²SCAN+rVV10 relaxed it, with its middle held. A reconstruction may have been missed.", "The values leave out spin–orbit coupling."], "caution": "The crystal's structure or ground state is in some doubt; see the notes after the results.", "values": {"surface_energy_J_per_m2": 0.68, "ionisation_energy_eV": 2.97, "electron_affinity_eV": 2.33, "ionisation_energy_hse06_eV": 3.15, "electron_affinity_hse06_eV": 2.13, "gap_at_face_eV": 0.65, "tensile_surface_stress_averaged_over_directions_N_per_m": 0.6, "outer_atoms_move_out_from_slab_middle_A": {"Sr": -0.28}}, "structure": {"cell": {"a": 12.171, "b": 13.851, "c": 4.128}, "sites": [["Sr", "2a", 0, 0, 0], ["Sr", "4g", 0.119, 0.2399, 0], ["Sr", "4g", 0.1266, 0.5698, 0], ["Sn", "4h", 0.2158, 0.8963, 0.5], ["P", "4g", 0.1349, 0.8069, 0], ["P", "4h", 0.0789, 0.3953, 0.5], ["P", "4h", 0.1711, 0.0748, 0.5]], "relaxed_in": "r²SCAN+rVV10", "starting_structure": "a calculated one from the Materials Project", "slab": {"atoms": 104, "thickness_A": 24.3, "surface_cell": {"a": 8.26, "b": 13.85, "gamma": 90.0}}}, "ground_state": {"method": "r²SCAN+rVV10", "program": "dft", "energy_above_hull_meV_per_atom": 0, "magnetic_order": "none"}, "notes_on_the_results": {"notes": ["The remaining notes are on the crystal's structure and ground state.", "At its size, the gap in r²SCAN+rVV10 is typically 20 to 40% too narrow, by our tests, and can be under half the real one."]}, "run_times": {"this_property": ["The learned potential PET-OMat, first guess at the structure, which DFT may not use (26 atoms): 8 s on 4 vCPUs (AMD EPYC).", "The learned potential PET-OMat, screening and relaxations of candidate slabs, 3 runs (at most 128 atoms): from 92 s (1 face) to 7.8 min (14 faces) on 16 vCPUs (AMD EPYC), summing to 12 min.", "r²SCAN+rVV10 relaxation in a fixed cell, 7 runs (cell with vacuum): from 27 s (26 atoms, 12 k-points, 5 steps) to 2.5 min (78 atoms, 18 k-points, 5 steps) on 16 vCPUs (AMD EPYC), summing to 9.1 min.", "r²SCAN+rVV10 single point, 11 runs: from 10 s (26 atoms, 63 k-points) to 1.7 min (78 atoms, 42 k-points, cell with vacuum) on 16 vCPUs (AMD EPYC), summing to 8.4 min.", "r²SCAN+rVV10 single point (26 atoms, 8 k-points, cell with vacuum): 33 s on 4 vCPUs (AMD EPYC).", "r²SCAN+rVV10 single point with band energies, 4 runs: from 14 s (26 atoms, 32 k-points, bands at 1 k-point) to 3.6 min (78 atoms, 42 k-points, bands at 15 k-points, cell with vacuum) on 16 vCPUs (AMD EPYC), summing to 8.4 min.", "r²SCAN+rVV10 single point with band energies (26 atoms, 24 k-points, bands at 1 k-point): 20 s on 4 vCPUs (AMD EPYC).", "HSE06 single point with band energies (26 atoms, 12 k-points, bands at 3 k-points): 29 s on 32 vCPUs (AMD EPYC).", "HSE06 single point, 3 runs (cell with vacuum): from 58 s (26 atoms, 8 k-points) to 3.8 min (52 atoms, 10 k-points) on 16 vCPUs (AMD EPYC), summing to 6.9 min.", "Together these used 12 vCPU-hours.", "These runs were for 3 cuts of its faces together."]}}